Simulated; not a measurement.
{"formula": "Mg2CdBr6", "space_group": "P-31m", "property": "refractive index and optical absorption", "method": {"name": "r²SCAN+rVV10 by independent particles, moved to HSE06's gap, without excitons, local fields, phonons or spin–orbit coupling", "program": "dft", "known_error": "In our tests on 54 crystals with direct gaps over 1.2 eV, it missed the refractive index measured below the gap by 3% on average, while Abbe numbers were about a quarter too high, and absorption near the edge was often only half the measured."}, "notes": ["Local fields would lower the index and the absorption most for light polarised perpendicular to its layers. In our tests on four layered semiconductors, that index less the one within the layers was 0.2 to 0.6 too high, so a large birefringence may be half the real one, and a small one many times too small or of the wrong sign.", "The onsets rest on HSE06's gap, which is too narrow in such halides, and leave out excitons, which lower a real edge and so take back part of that error. In our tests on five, that gap lay from 1.5 eV under the measured edge of absorption to 0.3 above it.", "The remaining notes are on the crystal's structure and ground state.", "The gap of a halide in r²SCAN+rVV10 is typically 25 to 35% too narrow, by our tests."], "structure": {"cell": {"a": 6.722, "c": 6.279}, "sites": [["Mg", "2c", "1/3", "2/3", 0], ["Cd", "1a", 0, 0, 0], ["Br", "6k", 0.3442, 0, 0.2426]], "relaxed_in": "r²SCAN+rVV10", "starting_structure": "a calculated one from the Alexandria database"}, "values": {"refractive_index_at_long_wavelengths": 1.89, "electronic_permittivity": 3.57, "refractive_index_at_589_nm": 1.93, "refractive_index_at_589_nm_by_polarisation": {"across c": 1.94, "along c": 1.91}, "birefringence_at_long_wavelengths": 0.032, "birefringence_at_589_nm": 0.035, "abbe_number": 32, "onset_of_direct_absorption_at_1_per_μm_eV": 4.83, "onset_above_band_gap_eV": 0.17, "onset_of_direct_absorption_at_10_per_μm_eV": 5.3, "direct_absorption_at_589_nm_per_μm": 0, "efficiency_of_an_ideal_solar_cell_0.5_μm_thick_by_direct_absorption_percent": 0.0}, "ground_state": {"method": "r²SCAN+rVV10", "program": "dft", "energy_above_hull_meV_per_atom": 5, "magnetic_order": "none"}, "notes_on_the_results": {"notes": ["Every transition is moved up by 0.62 eV, which makes the least direct gap 4.73 eV, as in HSE06. The band gap in HSE06 is 4.66 eV, and without phonons nothing is absorbed between the two.", "The transition across r²SCAN+rVV10's least direct gap, at Γ, is allowed: its Kane energy 2|p|²/m is 2.33 eV, as a mean over polarisations (0.00 across c and 7.0 along c).", "Some polarisation reaches 1 per μm at 4.74 eV, and at 4.94 eV all of them do, a spread of 0.20 eV. By axis, it is first reached at 4.94 eV across c and 4.74 eV along c.", "Up to 12 eV, the mean ε₂, smoothed by 0.1 eV, has peaks of 1.5 at 5.5 eV, 7.8 at 8.3 eV and 7.5 at 10.5 eV."]}, "run_times": {"this_property": ["HSE06 single point with band energies (9 atoms, 3×3×3 k-mesh, bands at 6 k-points): 13 s on 16 vCPUs (AMD EPYC).", "r²SCAN+rVV10 single point with independent-particle optics (9 atoms, 81 k-points, 86 bands, k·p interpolation between the k-points): 67 s on 4 vCPUs (Intel Xeon).", "r²SCAN+rVV10 single point with independent-particle optics (9 atoms, 81 k-points, 1 k-point for the optics, 23 empty bands): 15 s on 4 vCPUs (AMD EPYC).", "Together these used 8.9 vCPU-minutes."]}}